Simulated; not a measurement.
{"formula": "CaB6", "space_group": "Pm-3m", "property": "relaxed structure and ground state", "method": {"name": "B3LYP", "program": "dft", "in_general": "The crystal is relaxed with density functional theory in a plane-wave PAW code, using B3LYP, a hybrid functional that was fitted to molecules, with a fifth of exact exchange, with spin. DFT starts from a learned potential's guess (PET-MAD or PET-OMat) where that lies near the starting structure, and from the starting structure too where the guess goes far. A few collinear magnetic orders are tried wherever a moment survives, and the relaxation keeps the starting symmetry unless such an order lowers it. All this is at 0 K, for perfectly ordered crystals, without zero-point energy, spin–orbit coupling, a Hubbard U or long-range dispersion forces. Here r²SCAN relaxes each crystal first and searches its magnetic orders. B3LYP then relaxes it again on a coarser k-mesh, and its energy is corrected to the usual mesh by the change that r²SCAN shows between the two. In HSE06, where we tested it, that leaves an error of about 2 meV per atom in an insulator, and up to 20 in a metal. Where both functionals give a crystal no moments and a gap of over 0.15 eV, and r²SCAN shows that the coarser mesh displaces its structure, that is corrected in the same way."}, "values": {"volume_Å3_per_atom": 10.17, "density_g_per_cm3": 2.45, "formation_energy_eV_per_atom": -0.499, "band_gap_eV": 0.93, "least_direct_gap_eV": 0.93, "magnetic_order": "none"}, "structure": {"cell": {"a": 4.145}, "sites": [["Ca", "1a", 0, 0, 0], ["B", "6f", 0.2027, 0.5, 0.5]], "relaxed_in": "B3LYP", "starting_structure": "a measured one from the Crystallography Open Database", "before_relaxation": {"space_group": "Pm-3m", "cell": {"a": 4.15}, "sites": [["Ca", "1a", 0, 0, 0], ["B", "6f", 0.2, 0.5, 0.5]]}}, "measured": ["Measured at an unlisted temperature: a = 4.150 Å (Zeitschrift für Physikalische Chemie, Abteilung B: Chemie der Elementarprozesse, Aufbau der Materie 19, 314, 1932; COD 1010302). Cells that old were often given in kX units, and so may be 0.2% too short. The relaxed volume is 0.4% smaller. In the measured cell, the relaxed fractional coordinates put every atom within 0.02 Å of its measured place."], "notes_on_the_results": {"notes": ["Relaxed CaB₆: space group Pm-3m, 7 atoms in the primitive cell, 10.17 Å³ per atom, 2.45 g/cm³", "Neighbours: Ca has 24 B at 3.05 Å. B has 5 B (1 at 1.68 and 4 at 1.74 Å) and 4 Ca at 3.05 Å.", "Formation energy: −0.499 eV per atom, from fcc Ca (space group Fm-3m) and α-rhombohedral B (space group R-3m).", "Magnetism: no moments.", "r²SCAN had relaxed the crystal to 10.11 Å³ per atom.", "Band gap (B3LYP): 0.93 eV, direct, at X. On this structure r²SCAN has no gap."]}, "run_times": {"this_calculation": ["r²SCAN single point, 6 runs (7 atoms): from 3 s (1,372 k-points) to 6 s (128 k-points, spin-polarised) on 4 vCPUs (Intel Xeon), summing to 23 s.", "r²SCAN relaxation (7 atoms, 9×9×9 k-mesh, 5 steps): 5 s on 4 vCPUs (AMD EPYC).", "B3LYP relaxation (7 atoms, 256 k-points, 7 steps): 18 s on 16 vCPUs (AMD EPYC).", "r²SCAN single point with band energies, 4 runs (7 atoms, 686 k-points): from 4 s (bands at 119 k-points) to 11 s (bands at 345 k-points) on 4 vCPUs, summing to 25 s.", "B3LYP single point (7 atoms, 256 k-points): 7 s on 16 vCPUs (AMD EPYC).", "B3LYP single point with band energies, 2 runs (7 atoms, 256 k-points): 7 s (bands at 4 k-points) and 12 s (bands at 1 k-point) on 16 vCPUs (AMD EPYC).", "Together these used 15 vCPU-minutes."]}}